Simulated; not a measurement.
{"formula": "La2Ga3", "space_group": "Cmcm", "property": "optical response and colour of a metal", "method": {"name": "r²SCAN", "program": "dft", "known_error": "In our tests on 21 metals, its reflectance near 633 nm missed the measured one by 4 percentage points in the median, but by 19 to 28 in copper, TiN and AuAl₂, and in an earlier test by 38 in VN."}, "notes": ["The spectrum is that of independent particles, without local fields or spin–orbit coupling. The free electrons' damping isn't calculated, but taken as 0.1 eV. The transitions between bands are smeared by 0.1 eV, and their lifetimes, which would smooth peaks and dips, are left out.", "A reflectance is a flat surface's at normal incidence, and the colour is that of its mirror reflection in daylight. They and ε are means over polarisations. The film is free-standing and has that mean ε, and the sunlight is AM1.5G. The sphere is far smaller than the wavelength, and a value for a range is a mean over photon energy.", "r²SCAN misplaces the f levels of La, so the transitions from or to them are unreliable.", "The lowest plasmon is taken as the first energy at which ε₁ rises through zero with an ε₂ under 2, or under 5 if that zero is sharp. The strongest peak of energy loss can lie far higher. Over 8 eV ε₁ often grazes zero, so the plasmon can be many eV wide, and another zero could have counted. Its energy hasn't been tested against measurement."], "values": {"unscreened_plasma_energy_of_free_electrons_eV": 2.29, "least_unscreened_plasma_energy_over_polarisations_eV": 1.76, "polarisation_of_plasmon_and_onset": "along c", "lowest_plasmon_eV": 12.72, "interband_onset_eV": null, "reflectance_percent": {"450 nm": 48, "550 nm": 51, "633 nm": 49, "650 nm": 49}, "permittivity_at_633_nm": {"ε1": 5.3, "ε2": 19}, "interband_ε2": {"0.5 eV": 47, "0.75 eV": 35, "1 eV": 28, "1.25 eV": 19, "1.5 eV": 19, "2 eV": 19, "3 eV": 12, "5 eV": 9.3}, "colour_CIELAB": {"L*": 76, "a*": -2, "b*": 3, "C*": 4}, "sunlight_absorbed_by_an_opaque_piece_percent": 49, "daylight_through_a_10_nm_film_percent": 24, "width_of_hyperbolic_range_eV": 0.0, "absorption_of_a_small_sphere_in_water_um2_per_um3": {"400 to 700 nm": 16, "700 to 1350 nm": 5.6}, "mean_interband_ε2_from_800_to_2500_nm": 28}, "structure": {"cell": {"a": 4.522, "b": 26.592, "c": 4.265}, "sites": [["La", "4c", 0, 0.0718, 0.25], ["La", "4c", 0, 0.7983, 0.25], ["Ga", "4c", 0, 0.3833, 0.25], ["Ga", "4c", 0, 0.4767, 0.25], ["Ga", "4c", 0, 0.6699, 0.25]], "relaxed_in": "r²SCAN", "starting_structure": "a calculated one from the Alexandria database"}, "ground_state": {"method": "r²SCAN", "program": "dft", "energy_above_hull_meV_per_atom": 0, "magnetic_order": "none"}, "notes_on_the_results": {"notes": ["The free electrons' plasma energy is 2.29 eV (1.9 along a, 1.8 along b and 3.0 along c). The plasmon is given for light polarised along c, where the crystal conducts best. That polarisation's ε₁ first rises through zero at 0.53 eV, but with an ε₂ of 43 that is too damped to count as a plasmon. The lowest zero that is sharp, or has little loss, is the plasmon at 12.72 eV.", "For light polarised along c, the ε₂ of the transitions between bands is already over 1 at 0.3 eV, the lowest energy that is looked at, so no onset is given. A clear window, in which it stays under 1 just above the plasmon, is looked for only where the plasmon lies under 5 eV.", "At 633 nm, depending on the polarisation, it reflects 45% along a, 50% along b and 51% along c, a contrast of 6 points.", "The absorption of a small sphere of it in water has no strong, clear peak between 0.5 and 5 eV, but rises to 55 μm² per μm³ by 5 eV. The sphere's plasmon needs ε₁ near −3.5 and a small ε₂.", "From 2.19 eV to 5.04 eV, ε₁ is negative for one polarisation and positive for another, and that is the widest of several such stretches. But to count as hyperbolic it has to be larger in size than ε₂ in both, and no such range is 0.05 eV wide. Within that stretch it comes nearest at 3.10 eV, where ε is 1.9 + 10i along a, −0.47 + 12i along b and −2.0 + 11i along c."]}, "run_times": {"this_property": ["r²SCAN single point with independent-particle optics (10 atoms, 240 k-points, 119 empty bands): 49 min on 4 vCPUs (AMD EPYC)."]}}